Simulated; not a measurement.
{"material": "amorphous SiO₂/largely crystalline HfO₂ with an oxide layer of 50% B and 50% La", "family": "dipole layers between amorphous silica and largely crystalline hafnia", "design": {"dopant": "B", "codopant": "La", "share": 50}, "added_cations_1e14_per_cm2": {"B": 3.63, "La": 3.63}, "method": "Learned potentials made this structure. NEP89 quenched the two films, and PET-MAD relaxed them, and then, with every mass set to 25 u, melted the middle of the stack at 5000 K, held it at 3200 K for 4.5 ps, cooled it to 1400 K in 9 ps and then to 100 K, and relaxed it. r²SCAN at 500 eV (PAW, Γ point, dipole correction) then relaxed it for up to 12 steps, towards 0.12 eV/Å. Atoms tagged 0 stayed where the potentials put them, and those tagged 2 moved as one body. The undoped stacks' and crystalline oxides' values were calculated beforehand in the DFT code, with the same PAW files. A threshold shift is the vacuum step of a blank, which is the same stack with a layer of HfO₂, less this stack's.", "check_against_measurements": "This method missed its check: for six elements, differences between mean shifts were 0.32 V off, where 0.25 was allowed and predicting no change gives 0.44. That supports a large change's direction, and not its size. The other quantities are unchecked.", "limits": "There is no silicon channel, gate metal or fixed charge, and the layer was put at the interface by hand. The potentials have no explicit long-range electrostatics. PET-MAD's energies favour large dipoles more than r²SCAN's do, so it probably exaggerates differences between layers. The slab's free faces can set its gap. The melt's height is fixed by an assumed volume for each oxide, which the added thickness mostly repeats.", "note": "This is one small glass. Its step scatters from glass to glass by 0.6 to 1.2 V, depending on the layer, so only the mean of many is a prediction. A state's shares are as the DFT code divides it among the atoms, and another division would give other shares.", "zero_of_the_shifts": "The blank only adds HfO₂ to HfO₂, which should shift nothing, yet its vacuum step lies 0.26 ± 0.05 V from that of the stack with no layer, for an unknown cause. So the zero of these shifts is unsure by about that much, and those from the blank were mostly more negative than the measured ones.", "threshold_shift_of_all_cells_V": {"mean": -0.439, "standard_error": 0.071, "cells": 127, "mean_from_the_stack_with_no_layer": -0.179}, "r2SCAN": {"vacuum_step_hafnia_less_silica_eV": -1.018, "slab_gap_eV": 4.164, "highest_filled_state_shares": {"O": 0.94, "Si": 0.0, "Hf": 0.06, "B": 0.0, "La": 0.0}, "lowest_empty_state_shares": {"O": 0.41, "Si": 0.0, "Hf": 0.59, "B": 0.0, "La": 0.0}, "threshold_shift_V": -0.483, "largest_force_left_eV_per_angstrom": 0.096, "dopants": {"B": {"effective_coordination_number": 2.97, "oxygen_bond_angstrom": 1.373, "share_of_its_oxygens_on_Si": 0.08, "share_of_its_oxygens_on_Hf": 0.83}, "La": {"effective_coordination_number": 5.29, "oxygen_bond_angstrom": 2.406, "share_of_its_oxygens_on_Si": 0.5, "share_of_its_oxygens_on_Hf": 0.6}}, "Si_O_Si_bridges": 42, "oxygens_on_one_Si": 12, "O_O_bonds": 0}, "structure_from_the_learned_potentials": {"cell_angstrom": [10.5, 10.5, 29.0], "elements": "O Si O O O O Si O O O Si O O O Si O O Si O Si O Si O O O Si O Si Si O Si Si O O O O Si O O O O O Si O O O O O Si Si Si Si O O O O O O O O Si O O Si Si Si O O Si O Si O O Hf O Hf Hf Hf Hf O Hf O Hf Hf O O Hf O Hf O Hf O Hf O O Hf O O O Hf O Hf O O O O O O O O O O Hf O O O O O O O O O O O Hf Hf Hf O Hf O O Hf O O O O Hf O Hf O Hf O O O O B O La O O B O B O O O La La O O B O O La", "tags": "01010000100110100100010101110100001000111101111011010101101111101001001111221122122112121211222211111221222112212122211112221221111212111222212111111111111111111111", "positions_angstrom": [[2.121, 7.28, 5.131], [6.61, 8.474, 9.823], [10.264, 1.556, 7.866], [2.118, 4.31, 11.693], [2.691, 8.242, 7.621], [8.355, 8.876, 6.686], [4.831, 10.38, 6.015], [0.05, 10.174, 5.906], [9.951, 1.701, 13.015], [6.27, 8.581, 8.254], [0.687, 0.964, 6.643], [2.742, 9.02, 11.029], [1.556, 2.634, 9.72], [10.127, 7.461, 5.502], [1.604, 7.899, 11.178], [0.096, 8.623, 7.918], [5.405, 4.219, 6.281], [5.803, 5.549, 10.018], [1.073, 3.748, 7.471], [0.381, 2.865, 8.626], [3.674, 9.359, 5.437], [8.452, 3.707, 10.557], [3.021, 3.514, 5.608], [8.148, 8.895, 10.186], [0.8, 4.905, 5.148], [3.253, 5.47, 12.049], [9.329, 5.615, 14.009], [3.102, 1.16, 13.18], [0.868, 6.426, 5.715], [3.353, 2.634, 16.512], [1.425, 3.586, 5.896], [3.498, 0.993, 8.238], [4.831, 1.484, 5.541], [4.603, 10.494, 7.608], [7.324, 1.542, 13.704], [6.742, 6.724, 6.524], [9.913, 8.779, 6.456], [4.023, 2.496, 7.84], [3.495, 0.578, 9.788], [2.075, 7.053, 15.096], [0.139, 8.561, 11.516], [6.936, 4.318, 10.195], [6.857, 8.356, 6.768], [6.564, 6.933, 10.298], [7.752, 8.002, 19.537], [9.534, 3.494, 9.37], [6.911, 5.301, 12.818], [1.055, 6.288, 7.334], [2.553, 8.167, 16.195], [8.392, 5.827, 12.703], [1.317, 7.613, 8.224], [9.007, 8.751, 11.583], [0.813, 2.128, 5.493], [0.229, 4.993, 20.11], [2.126, 0.716, 7.385], [4.176, 0.185, 12.387], [2.028, 1.732, 12.092], [6.137, 9.443, 5.772], [8.044, 2.284, 11.325], [1.411, 7.174, 9.748], [3.996, 10.014, 10.905], [9.159, 4.761, 11.609], [2.276, 6.786, 12.152], [5.452, 5.758, 6.895], [8.497, 1.234, 12.632], [3.242, 7.932, 6.103], [4.287, 6.706, 6.288], [5.436, 9.325, 10.588], [4.372, 2.923, 6.297], [5.309, 5.519, 8.501], [2.556, 2.855, 11.006], [8.455, 7.439, 12.364], [9.662, 3.522, 17.739], [9.375, 6.952, 20.092], [2.579, 3.41, 21.848], [4.33, 4.824, 22.333], [3.968, 3.976, 15.102], [9.607, 3.269, 19.716], [4.329, 10.071, 22.347], [6.084, 5.936, 22.053], [6.174, 6.598, 19.773], [9.578, 3.406, 21.852], [0.829, 4.821, 22.333], [1.06, 5.871, 18.352], [4.168, 2.421, 19.71], [2.579, 0.684, 22.051], [1.24, 9.16, 18.618], [4.328, 8.697, 23.819], [2.069, 1.095, 16.305], [7.825, 3.448, 23.806], [6.925, 1.904, 15.905], [4.444, 5.564, 10.907], [9.58, 2.155, 23.435], [2.578, 8.658, 21.863], [4.326, 3.452, 23.804], [0.83, 10.069, 22.347], [7.777, 8.396, 16.304], [7.889, 5.382, 20.264], [0.721, 2.258, 19.824], [4.22, 4.014, 18.425], [8.834, 3.183, 15.574], [7.831, 4.822, 22.337], [0.829, 6.256, 23.864], [5.026, 8.185, 19.282], [4.33, 1.013, 23.864], [6.076, 3.411, 21.849], [6.077, 8.659, 21.864], [9.515, 6.344, 18.214], [5.987, 2.716, 17.844], [0.83, 1.012, 23.865], [0.832, 3.45, 23.804], [1.176, 10.202, 20.307], [2.58, 7.403, 23.443], [4.695, 5.166, 20.007], [7.835, 6.255, 23.867], [9.579, 0.678, 22.056], [6.081, 0.684, 22.053], [0.819, 7.464, 19.724], [4.056, 8.568, 15.898], [6.266, 10.237, 18.981], [0.41, 2.178, 16.141], [9.581, 5.934, 22.049], [9.578, 8.655, 21.862], [4.329, 6.257, 23.863], [6.123, 1.719, 19.542], [7.828, 10.069, 22.349], [6.08, 2.16, 23.434], [2.342, 4.392, 18.438], [2.407, 1.363, 20.013], [9.869, 9.355, 18.3], [2.397, 0.491, 18.217], [2.58, 2.16, 23.433], [6.304, 5.904, 17.866], [2.578, 5.936, 22.048], [5.901, 3.499, 15.082], [2.279, 7.474, 17.689], [8.001, 9.554, 17.842], [7.83, 1.01, 23.869], [9.581, 7.402, 23.443], [0.83, 8.697, 23.819], [6.081, 7.405, 23.444], [0.529, 5.728, 16.332], [7.825, 8.696, 23.82], [4.358, 5.288, 16.703], [6.125, 6.456, 15.565], [5.151, 9.501, 19.489], [1.58, 9.472, 16.437], [5.958, 8.814, 14.821], [2.386, 0.489, 14.426], [4.14, 2.869, 10.928], [9.777, 2.888, 16.535], [7.946, 2.144, 19.999], [1.519, 5.842, 15.403], [5.88, 0.29, 15.749], [4.297, 10.308, 20.213], [8.542, 10.113, 12.351], [0.142, 3.626, 13.729], [8.448, 5.924, 16.25], [4.104, 5.102, 13.356], [3.9, 2.438, 13.736], [5.573, 5.973, 16.67], [1.963, 4.686, 14.81], [8.144, 0.901, 17.182], [5.844, 3.267, 12.549]]}, "structure_after_r2SCAN": {"cell_angstrom": [10.5, 10.5, 29.0], "elements": "O Si O O O O Si O O O Si O O O Si O O Si O Si O Si O O O Si O Si Si O Si Si O O O O Si O O O O O Si O O O O O Si Si Si Si O O O O O O O O Si O O Si Si Si O O Si O Si O O Hf O Hf Hf Hf Hf O Hf O Hf Hf O O Hf O Hf O Hf O Hf O O Hf O O O Hf O Hf O O O O O O O O O O Hf O O O O O O O O O O O Hf Hf Hf O Hf O O Hf O O O O Hf O Hf O Hf O O O O B O La O O B O B O O O La La O O B O O La", "tags": "01010000100110100100010101110100001000111101111011010101101111101001001111221122122112121211222211111221222112212122211112221221111212111222212111111111111111111111", "positions_angstrom": [[2.121, 7.28, 5.131], [6.587, 8.515, 9.832], [10.264, 1.556, 7.866], [2.084, 4.365, 11.637], [2.691, 8.242, 7.621], [8.355, 8.876, 6.686], [4.831, 10.38, 6.015], [0.05, 10.174, 5.906], [9.956, 1.839, 13.139], [6.27, 8.581, 8.254], [0.687, 0.964, 6.643], [2.706, 9.062, 11.027], [1.556, 2.623, 9.71], [10.127, 7.461, 5.502], [1.575, 7.935, 11.179], [0.096, 8.623, 7.918], [5.405, 4.219, 6.281], [5.798, 5.586, 10.021], [1.073, 3.748, 7.471], [0.381, 2.865, 8.626], [3.674, 9.359, 5.437], [8.469, 3.804, 10.569], [3.021, 3.514, 5.608], [8.112, 8.982, 10.192], [0.8, 4.905, 5.148], [3.222, 5.508, 12.011], [9.198, 5.751, 14.029], [3.057, 1.224, 13.218], [0.868, 6.426, 5.715], [3.232, 2.753, 16.499], [1.425, 3.586, 5.896], [3.498, 0.993, 8.238], [4.831, 1.484, 5.541], [4.603, 10.494, 7.608], [7.327, 1.64, 13.741], [6.742, 6.724, 6.524], [9.913, 8.779, 6.456], [4.023, 2.496, 7.84], [3.506, 0.605, 9.793], [1.934, 7.232, 15.151], [0.11, 8.599, 11.506], [6.941, 4.362, 10.184], [6.857, 8.356, 6.768], [6.563, 6.971, 10.291], [7.639, 8.179, 19.59], [9.555, 3.538, 9.387], [6.847, 5.403, 12.748], [1.055, 6.288, 7.334], [2.442, 8.307, 16.271], [8.32, 5.956, 12.681], [1.317, 7.613, 8.224], [8.986, 8.86, 11.583], [0.813, 2.128, 5.493], [0.094, 5.198, 20.179], [2.126, 0.716, 7.385], [4.118, 0.21, 12.428], [2.015, 1.775, 12.092], [6.137, 9.443, 5.772], [8.096, 2.404, 11.384], [1.402, 7.196, 9.752], [3.967, 10.048, 10.933], [9.133, 4.919, 11.592], [2.254, 6.831, 12.159], [5.452, 5.758, 6.895], [8.525, 1.356, 12.689], [3.242, 7.932, 6.103], [4.287, 6.706, 6.288], [5.408, 9.35, 10.614], [4.372, 2.923, 6.297], [5.309, 5.519, 8.501], [2.534, 2.894, 11.005], [8.391, 7.574, 12.377], [9.58, 3.703, 17.838], [9.284, 7.148, 20.15], [2.461, 3.653, 21.926], [4.211, 5.067, 22.412], [3.902, 4.063, 15.107], [9.437, 3.468, 19.813], [4.211, 10.314, 22.426], [5.965, 6.179, 22.132], [6.065, 6.77, 19.83], [9.46, 3.649, 21.93], [0.711, 5.065, 22.412], [0.946, 6.015, 18.413], [4.043, 2.627, 19.783], [2.461, 0.927, 22.13], [1.16, 9.33, 18.708], [4.21, 8.94, 23.898], [1.946, 1.249, 16.354], [7.707, 3.692, 23.885], [6.841, 2.058, 15.961], [4.419, 5.633, 10.882], [9.462, 2.398, 23.514], [2.46, 8.901, 21.942], [4.208, 3.695, 23.883], [0.712, 10.313, 22.426], [7.703, 8.555, 16.372], [7.78, 5.576, 20.338], [0.552, 2.462, 19.96], [4.13, 4.212, 18.502], [8.731, 3.396, 15.681], [7.713, 5.065, 22.416], [0.711, 6.499, 23.943], [4.898, 8.363, 19.384], [4.212, 1.256, 23.943], [5.958, 3.655, 21.928], [5.959, 8.902, 21.943], [9.417, 6.528, 18.265], [5.856, 2.847, 17.896], [0.712, 1.255, 23.944], [0.714, 3.694, 23.883], [1.083, 10.408, 20.38], [2.461, 7.646, 23.522], [4.574, 5.366, 20.083], [7.717, 6.499, 23.946], [9.461, 0.922, 22.135], [5.963, 0.927, 22.132], [0.726, 7.633, 19.793], [3.951, 8.685, 15.989], [6.176, 10.382, 19.009], [0.303, 2.366, 16.213], [9.462, 6.177, 22.128], [9.459, 8.898, 21.941], [4.211, 6.5, 23.942], [5.96, 1.848, 19.602], [7.71, 10.312, 22.428], [5.962, 2.403, 23.513], [2.245, 4.537, 18.504], [2.254, 1.592, 20.076], [9.792, 9.533, 18.401], [2.251, 0.718, 18.284], [2.462, 2.404, 23.512], [6.16, 6.056, 17.929], [2.46, 6.179, 22.127], [5.844, 3.635, 15.091], [2.167, 7.602, 17.751], [7.926, 9.707, 17.908], [7.712, 1.254, 23.948], [9.463, 7.645, 23.522], [0.711, 8.94, 23.898], [5.963, 7.648, 23.523], [0.451, 5.821, 16.372], [7.706, 8.939, 23.899], [4.267, 5.391, 16.708], [6.042, 6.593, 15.618], [5.067, 9.678, 19.557], [1.494, 9.622, 16.531], [5.854, 8.959, 14.909], [2.309, 0.61, 14.481], [4.12, 2.922, 10.928], [9.682, 3.078, 16.63], [7.775, 2.328, 20.07], [1.44, 5.99, 15.446], [5.764, 0.485, 15.738], [4.251, 10.54, 20.272], [8.598, 10.255, 12.323], [0.04, 3.795, 13.857], [8.358, 6.072, 16.305], [4.058, 5.119, 13.32], [3.878, 2.497, 13.753], [5.467, 6.092, 16.709], [1.925, 4.865, 14.829], [8.05, 1.048, 17.228], [5.819, 3.325, 12.555]]}, "run_times": ["melt and quench of 2 cells with the learned potential PET-MAD, 64 runs (164 atoms): 2,577 to 6,967 s each on 4 vCPUs (AMD EPYC, Intel Xeon).", "r²SCAN relaxation, 128 runs (164 atoms): 108 to 1,309 s each on 16 vCPUs (AMD EPYC, Intel Xeon).", "HSE06 single point, 4 runs (164 atoms): 462 to 639 s each on 16 vCPUs (AMD EPYC)."]}